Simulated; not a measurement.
{"material": "amorphous SiO₂/largely crystalline HfO₂ with an oxide layer of 50% Bi and 50% La", "family": "dipole layers between amorphous silica and largely crystalline hafnia", "design": {"dopant": "La", "codopant": "Bi", "share": 50}, "added_cations_1e14_per_cm2": {"Bi": 3.63, "La": 3.63}, "method": "Learned potentials made this structure. NEP89 quenched the two films, and PET-MAD relaxed them, and then, with every mass set to 25 u, melted the middle of the stack at 5000 K, held it at 3200 K for 4.5 ps, cooled it to 1400 K in 9 ps and then to 100 K, and relaxed it. r²SCAN at 500 eV (PAW, Γ point, dipole correction) then relaxed it for up to 12 steps, towards 0.12 eV/Å. Atoms tagged 0 stayed where the potentials put them, and those tagged 2 moved as one body. The undoped stacks' and crystalline oxides' values were calculated beforehand in the DFT code, with the same PAW files. A threshold shift is the vacuum step of a blank, which is the same stack with a layer of HfO₂, less this stack's.", "check_against_measurements": "This method missed its check: for six elements, differences between mean shifts were 0.32 V off, where 0.25 was allowed and predicting no change gives 0.44. That supports a large change's direction, and not its size. The other quantities are unchecked. No measured shift was compared for Bi.", "limits": "There is no silicon channel, gate metal or fixed charge, and the layer was put at the interface by hand. The potentials have no explicit long-range electrostatics. PET-MAD's energies favour large dipoles more than r²SCAN's do, so it probably exaggerates differences between layers. The slab's free faces can set its gap. The melt's height is fixed by an assumed volume for each oxide, which the added thickness mostly repeats.", "note": "This is one small glass. Its step scatters from glass to glass by 0.6 to 1.2 V, depending on the layer, so only the mean of many is a prediction. A state's shares are as the DFT code divides it among the atoms, and another division would give other shares.", "zero_of_the_shifts": "The blank only adds HfO₂ to HfO₂, which should shift nothing, yet its vacuum step lies 0.26 ± 0.05 V from that of the stack with no layer, for an unknown cause. So the zero of these shifts is unsure by about that much, and those from the blank were mostly more negative than the measured ones.", "threshold_shift_of_all_cells_V": {"mean": -0.727, "standard_error": 0.077, "cells": 128, "mean_from_the_stack_with_no_layer": -0.463}, "r2SCAN": {"vacuum_step_hafnia_less_silica_eV": -2.794, "slab_gap_eV": 2.914, "highest_filled_state_shares": {"O": 0.8, "Si": 0.03, "Hf": 0.0, "Bi": 0.14, "La": 0.03}, "lowest_empty_state_shares": {"O": 0.37, "Si": 0.0, "Hf": 0.63, "Bi": 0.0, "La": 0.0}, "threshold_shift_V": 1.119, "largest_force_left_eV_per_angstrom": 0.094, "dopants": {"Bi": {"effective_coordination_number": 3.26, "oxygen_bond_angstrom": 2.162, "share_of_its_oxygens_on_Si": 0.43, "share_of_its_oxygens_on_Hf": 0.43}, "La": {"effective_coordination_number": 5.55, "oxygen_bond_angstrom": 2.446, "share_of_its_oxygens_on_Si": 0.5, "share_of_its_oxygens_on_Hf": 0.64}}, "Si_O_Si_bridges": 40, "oxygens_on_one_Si": 16, "O_O_bonds": 0}, "structure_from_the_learned_potentials": {"cell_angstrom": [10.5, 10.5, 30.0], "elements": "O O O Si O O O Si Si Si O O O O Si O O O O O O O O O O Si Si O O O Si Si O Si O O Si O O O Si Si Si O Si O O Si O O O O O O O O Si O Si O O Si Si O Si O Si Si O Si O O O Hf O O Hf O O Hf O O O Hf O O Hf Hf Hf O O Hf Hf O O O Hf Hf O O O O O O O Hf O Hf Hf Hf O O O O O O O Hf O O Hf O O Hf O Hf O O O Hf Hf O Hf O O O O O O O O Hf Hf O O O O O O Bi La La Bi Bi O La O La Bi O O O O O", "tags": "10011101101011011000001010011010111000100000101001110010001011000011011122122111111212222111221121222212211112121222111122112111111121211222212111111111111111111111", "positions_angstrom": [[10.497, 6.985, 17.308], [8.244, 7.063, 5.286], [1.873, 1.411, 7.105], [2.401, 6.647, 11.733], [1.467, 8.041, 11.716], [2.659, 6.323, 10.176], [1.326, 9.439, 7.374], [6.103, 3.509, 11.883], [9.957, 2.732, 9.716], [7.905, 9.722, 8.582], [9.91, 1.986, 13.075], [9.821, 8.393, 6.564], [8.859, 1.033, 15.77], [3.371, 6.819, 12.966], [4.308, 3.884, 6.494], [1.973, 2.674, 12.696], [9.121, 1.668, 10.582], [9.495, 9.501, 8.911], [7.973, 9.884, 5.371], [5.726, 4.216, 5.771], [7.394, 2.097, 5.638], [3.8, 10.243, 7.6], [1.502, 5.204, 12.006], [7.485, 3.846, 7.688], [7.361, 5.884, 9.411], [7.238, 3.66, 6.075], [0.405, 1.994, 6.855], [3.288, 3.849, 10.616], [6.554, 5.105, 11.864], [1.698, 5.361, 7.841], [6.724, 6.405, 10.799], [2.68, 9.256, 8.222], [5.693, 3.216, 10.321], [2.127, 9.545, 11.385], [0.86, 3.042, 10.435], [7.784, 0.582, 7.701], [1.443, 4.853, 6.311], [3.001, 4.612, 5.8], [8.234, 0.057, 12.612], [8.394, 4.509, 5.296], [8.338, 4.94, 8.546], [3.43, 1.327, 7.495], [1.965, 6.646, 8.78], [0.536, 7.417, 8.837], [8.925, 7.476, 17.292], [4.382, 4.26, 8.098], [9.249, 4.178, 9.624], [0.031, 8.687, 7.967], [7.431, 8.528, 7.543], [2.32, 9.681, 9.775], [8.435, 7.812, 18.804], [2.933, 6.43, 16.572], [0.649, 3.451, 6.218], [0.347, 5.81, 5.507], [7.009, 9.876, 9.852], [4.195, 2.248, 6.407], [9.213, 5.822, 5.822], [9.158, 5.789, 7.449], [8.598, 1.532, 12.108], [9.852, 1.128, 5.974], [3.506, 9.734, 12.165], [1.921, 3.715, 11.432], [8.248, 0.815, 6.147], [3.086, 7.684, 8.162], [8.273, 8.459, 6.128], [10.147, 2.132, 8.25], [4.589, 6.535, 16.732], [4.313, 3.342, 9.47], [3.798, 1.894, 8.967], [0.988, 1.439, 13.046], [1.038, 0.153, 12.017], [5.394, 7.283, 10.607], [9.203, 1.048, 22.438], [5.279, 9.885, 23.139], [5.245, 5.812, 18.052], [4.005, 2.742, 24.336], [5.478, 6.206, 22.826], [6.903, 9.451, 20.866], [9.591, 7.888, 22.005], [5.273, 4.31, 19.582], [2.838, 0.807, 18.504], [8.795, 3.754, 17.673], [8.8, 8.897, 16.474], [2.899, 7.768, 24.083], [4.934, 8.119, 16.693], [1.111, 4.418, 22.643], [5.372, 2.672, 22.796], [7.832, 1.006, 23.974], [0.441, 6.415, 22.626], [5.427, 5.619, 15.645], [8.234, 1.951, 19.823], [4.283, 9.592, 18.146], [2.658, 4.421, 23.946], [3.46, 9.723, 24.531], [9.093, 3.866, 22.0], [7.258, 6.834, 21.844], [0.04, 2.617, 22.903], [2.316, 0.613, 20.409], [6.078, 8.154, 23.628], [6.927, 5.993, 24.324], [3.865, 4.326, 22.3], [6.393, 4.391, 22.419], [7.59, 3.874, 15.353], [8.793, 9.527, 23.936], [1.204, 8.363, 23.173], [2.017, 4.32, 20.7], [0.645, 10.066, 17.085], [1.574, 8.245, 16.957], [8.859, 3.831, 19.794], [8.054, 7.627, 23.498], [5.413, 2.508, 20.649], [9.201, 2.676, 24.456], [0.658, 10.108, 20.568], [1.528, 2.751, 24.508], [1.629, 6.177, 24.387], [1.183, 0.76, 22.968], [3.264, 4.259, 19.213], [6.912, 7.589, 20.038], [7.956, 6.419, 16.59], [5.023, 6.172, 20.725], [10.29, 9.856, 22.375], [3.932, 7.796, 22.425], [5.888, 3.303, 18.0], [2.165, 1.107, 16.362], [6.216, 0.063, 24.714], [6.937, 4.716, 17.065], [2.618, 8.177, 18.698], [1.575, 2.407, 21.1], [5.189, 8.141, 19.257], [3.534, 7.626, 20.398], [6.612, 0.884, 20.156], [0.109, 4.524, 15.391], [7.965, 4.319, 23.821], [1.31, 8.248, 14.948], [6.496, 0.944, 22.41], [1.918, 6.379, 21.084], [0.317, 4.426, 19.627], [6.726, 2.758, 24.304], [9.357, 6.052, 23.834], [3.882, 0.946, 22.46], [4.084, 6.034, 24.345], [9.35, 3.023, 15.862], [2.758, 1.142, 24.107], [7.336, 5.091, 19.494], [1.168, 0.842, 14.54], [9.332, 7.281, 14.061], [0.519, 2.295, 17.004], [3.016, 9.681, 16.513], [3.73, 9.688, 20.532], [4.868, 2.703, 15.105], [7.115, 6.462, 14.019], [9.621, 9.607, 14.259], [6.129, 9.103, 11.601], [0.644, 6.291, 14.178], [3.923, 0.886, 15.021], [3.879, 8.884, 14.308], [5.856, 0.278, 18.46], [1.546, 4.457, 17.303], [9.245, 0.171, 17.642], [7.418, 2.629, 12.29], [6.056, 8.364, 13.91], [4.976, 3.266, 13.0], [7.641, 7.393, 11.724], [2.964, 3.032, 16.18]]}, "structure_after_r2SCAN": {"cell_angstrom": [10.5, 10.5, 30.0], "elements": "O O O Si O O O Si Si Si O O O O Si O O O O O O O O O O Si Si O O O Si Si O Si O O Si O O O Si Si Si O Si O O Si O O O O O O O O Si O Si O O Si Si O Si O Si Si O Si O O O Hf O O Hf O O Hf O O O Hf O O Hf Hf Hf O O Hf Hf O O O Hf Hf O O O O O O O Hf O Hf Hf Hf O O O O O O O Hf O O Hf O O Hf O Hf O O O Hf Hf O Hf O O O O O O O O Hf Hf O O O O O O Bi La La Bi Bi O La O La Bi O O O O O", "tags": "10011101101011011000001010011010111000100000101001110010001011000011011122122111111212222111221121222212211112121222111122112111111121211222212111111111111111111111", "positions_angstrom": [[10.387, 6.929, 17.363], [8.244, 7.063, 5.286], [1.873, 1.411, 7.105], [2.33, 6.584, 11.72], [1.413, 7.992, 11.707], [2.659, 6.315, 10.175], [1.326, 9.439, 7.374], [6.082, 3.458, 11.881], [9.933, 2.709, 9.712], [7.905, 9.722, 8.582], [9.888, 1.966, 13.06], [9.821, 8.393, 6.564], [8.779, 0.926, 15.738], [3.261, 6.702, 12.992], [4.308, 3.884, 6.494], [1.951, 2.622, 12.702], [9.072, 1.653, 10.571], [9.495, 9.501, 8.911], [7.973, 9.884, 5.371], [5.726, 4.216, 5.771], [7.394, 2.097, 5.638], [3.8, 10.243, 7.6], [1.423, 5.142, 11.938], [7.485, 3.846, 7.688], [7.368, 5.875, 9.429], [7.238, 3.66, 6.075], [0.405, 1.994, 6.855], [3.266, 3.825, 10.612], [6.544, 5.055, 11.873], [1.698, 5.361, 7.841], [6.721, 6.369, 10.817], [2.68, 9.256, 8.222], [5.684, 3.191, 10.318], [2.092, 9.49, 11.381], [0.844, 2.95, 10.44], [7.784, 0.582, 7.701], [1.443, 4.853, 6.311], [3.001, 4.612, 5.8], [8.238, 0.016, 12.614], [8.394, 4.509, 5.296], [8.338, 4.94, 8.546], [3.43, 1.327, 7.495], [1.965, 6.646, 8.78], [0.536, 7.417, 8.837], [8.812, 7.396, 17.342], [4.382, 4.26, 8.098], [9.257, 4.172, 9.625], [0.031, 8.687, 7.967], [7.431, 8.528, 7.543], [2.31, 9.662, 9.782], [8.307, 7.721, 18.856], [2.863, 6.251, 16.64], [0.649, 3.451, 6.218], [0.347, 5.81, 5.507], [7.01, 9.836, 9.862], [4.195, 2.248, 6.407], [9.213, 5.822, 5.822], [9.158, 5.789, 7.449], [8.578, 1.497, 12.101], [9.852, 1.128, 5.974], [3.458, 9.648, 12.188], [1.896, 3.652, 11.417], [8.248, 0.815, 6.147], [3.086, 7.684, 8.162], [8.273, 8.459, 6.128], [10.147, 2.132, 8.25], [4.516, 6.369, 16.773], [4.306, 3.338, 9.465], [3.798, 1.894, 8.967], [0.953, 1.382, 13.025], [1.003, 0.109, 11.989], [5.382, 7.24, 10.639], [9.138, 0.874, 22.466], [5.214, 9.71, 23.166], [5.204, 5.663, 18.092], [3.94, 2.568, 24.364], [5.414, 6.031, 22.854], [6.716, 9.265, 20.965], [9.528, 7.72, 22.04], [5.223, 4.138, 19.605], [2.738, 0.628, 18.534], [8.734, 3.597, 17.683], [8.66, 8.806, 16.514], [2.834, 7.593, 24.11], [4.85, 7.953, 16.725], [1.046, 4.244, 22.671], [5.308, 2.498, 22.824], [7.768, 0.831, 24.002], [0.376, 6.24, 22.654], [5.346, 5.463, 15.672], [8.157, 1.78, 19.854], [4.199, 9.424, 18.165], [2.594, 4.247, 23.973], [3.395, 9.548, 24.559], [9.031, 3.691, 22.024], [7.198, 6.663, 21.876], [-0.025, 2.442, 22.931], [2.218, 0.435, 20.43], [6.013, 7.979, 23.655], [6.862, 5.818, 24.351], [3.8, 4.151, 22.328], [6.328, 4.216, 22.447], [7.543, 3.766, 15.351], [8.728, 9.352, 23.964], [1.139, 8.188, 23.201], [1.947, 4.142, 20.725], [0.56, 9.917, 16.994], [1.506, 8.09, 16.964], [8.792, 3.655, 19.786], [7.989, 7.452, 23.525], [5.341, 2.328, 20.68], [9.136, 2.501, 24.483], [0.54, 9.964, 20.584], [1.463, 2.577, 24.536], [1.564, 6.002, 24.415], [1.118, 0.585, 22.995], [3.209, 4.115, 19.255], [6.792, 7.402, 20.075], [7.869, 6.299, 16.657], [4.971, 6.012, 20.755], [10.225, 9.681, 22.402], [3.867, 7.621, 22.452], [5.86, 3.148, 18.04], [2.102, 0.957, 16.336], [6.151, -0.112, 24.741], [6.879, 4.575, 17.075], [2.526, 8.028, 18.723], [1.504, 2.234, 21.144], [5.079, 7.978, 19.291], [3.444, 7.458, 20.418], [6.535, 0.714, 20.202], [0.057, 4.414, 15.414], [7.9, 4.144, 23.849], [1.28, 8.049, 14.96], [6.431, 0.769, 22.437], [1.841, 6.196, 21.12], [0.259, 4.231, 19.647], [6.661, 2.583, 24.332], [9.292, 5.877, 23.861], [3.817, 0.771, 22.488], [4.019, 5.859, 24.373], [9.293, 2.911, 15.836], [2.693, 0.967, 24.134], [7.283, 4.93, 19.554], [1.11, 0.748, 14.51], [9.248, 7.183, 14.141], [0.436, 2.134, 16.984], [2.951, 9.535, 16.524], [3.593, 9.501, 20.589], [4.785, 2.587, 15.064], [7.039, 6.355, 14.038], [9.55, 9.512, 14.264], [6.124, 9.062, 11.592], [0.559, 6.167, 14.14], [3.834, 0.764, 14.997], [3.828, 8.755, 14.309], [5.774, 0.095, 18.526], [1.478, 4.298, 17.324], [9.194, 0.094, 17.618], [7.388, 2.576, 12.313], [6.003, 8.26, 13.93], [4.937, 3.198, 12.979], [7.628, 7.366, 11.746], [2.908, 2.877, 16.214]]}, "run_times": ["melt and quench of 2 cells with the learned potential PET-MAD, 64 runs (164 atoms): 2,328 to 7,603 s each on 4 vCPUs (AMD EPYC, Intel Xeon).", "r²SCAN relaxation, 128 runs (164 atoms): 131 to 1,027 s each on 16 vCPUs (AMD EPYC, Intel Xeon).", "HSE06 single point, 4 runs (164 atoms): 417 to 1,067 s each on 16 vCPUs (AMD EPYC, Intel Xeon)."]}